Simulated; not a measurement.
{"formula": "Ba2MgWO6", "space_group": "Fm-3m", "property": "relaxed structure and ground state", "method": {"name": "PBEsol", "program": "dft", "in_general": "The crystal is relaxed with density functional theory in a plane-wave PAW code, using PBEsol, a GGA functional, with spin. DFT starts from a learned potential's guess (PET-MAD or PET-OMat) where that lies near the starting structure, and from the starting structure too where the guess goes far. A few collinear magnetic orders are tried wherever a moment survives, and the relaxation keeps the starting symmetry unless such an order lowers it. All this is at 0 K, for perfectly ordered crystals, without zero-point energy, spin–orbit coupling, a Hubbard U or long-range dispersion forces."}, "structure": {"cell": {"a": 8.069}, "sites": [["Ba", "8c", 0.25, 0.25, 0.25], ["Mg", "4a", 0, 0, 0], ["W", "4b", 0.5, 0.5, 0.5], ["O", "24e", 0.261, 0, 0]], "relaxed_in": "PBEsol", "starting_structure": "a measured one from the Crystallography Open Database", "before_relaxation": {"space_group": "Fm-3m", "cell": {"a": 8.108}, "sites": [["Ba", "8c", 0.25, 0.25, 0.25], ["Mg", "4a", 0, 0, 0], ["W", "4b", 0.5, 0.5, 0.5], ["O", "24e", 0.262, 0, 0]]}}, "values": {"volume_Å3_per_atom": 13.14, "density_g_per_cm3": 7.32, "formation_energy_eV_per_atom": -2.844, "band_gap_eV": 2.92, "least_direct_gap_eV": 2.97, "magnetic_order": "none"}, "measured": ["Measured at an unlisted temperature: a = 8.108 Å (Day et al., Journal of Solid State Chemistry, 2011; COD 1563080). The relaxed volume is 1.4% smaller. In the measured cell, the relaxed fractional coordinates put every atom within 0.01 Å of its measured place."], "notes_on_the_results": {"notes": ["Relaxed Ba₂MgWO₆: space group Fm-3m, 10 atoms in the primitive cell, 13.14 Å³ per atom, 7.32 g/cm³", "Neighbours: Ba has 12 O at 2.85 Å [BaO₁₂ cuboctahedron]. Mg has 6 O at 2.11 Å [MgO₆ octahedron]. W has 6 O at 1.93 Å [WO₆ octahedron]. O has 1 W at 1.93 Å, 1 Mg at 2.11 Å and 4 Ba at 2.85 Å. The shortest Ba–Mg distance is 3.49 Å and Ba–W 3.49 Å.", "Formation energy: −2.844 eV per atom, from bcc Ba (space group Im-3m), hcp Mg (space group P6_3/mmc), bcc W (space group Im-3m) and O₂ molecules.", "Magnetism: no moments survive from a start with parallel spins.", "Band gap (PBEsol): 2.92 eV, indirect, from Γ to X. The least direct gap is 2.97 eV, at X."]}, "run_times": {"this_calculation": ["PBEsol single point, 2 runs (10 atoms): 3 s (7×7×7 k-mesh) and 4 s (4×4×4 k-mesh, spin-polarised) on 4 vCPUs (AMD EPYC).", "PBEsol relaxation (10 atoms, 4×4×4 k-mesh, 5 steps): 6 s on 4 vCPUs (AMD EPYC).", "PBEsol single point with band energies, 2 runs (10 atoms, 4×4×4 k-mesh): 2 s (bands at 6 k-points) and 3 s (bands at 33 k-points) on 4 vCPUs (AMD EPYC).", "Together these used 72 vCPU-seconds."]}}